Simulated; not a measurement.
{"material": "amorphous Al₂Hf₂O₇ on InAs", "family": "amorphous insulators on silicon, germanium and other cubic channels", "design": {"channel": "InAs", "host": "Al", "guest": "Hf", "share": 0.5, "nitrogen": 0}, "what": "one periodic stack of amorphous Al₂Hf₂O₇ and InAs(001), with two interfaces", "formula": "Al30Hf30In48As40O117", "method": "A stack is periodic, with two abrupt interfaces on InAs(001), and has no native oxide, interlayer, hydrogen or fixed charge. Both of the channel's faces end in In. The insulator has just enough extra anions to take the electrons of the faces' cut bonds. The insulator was melted and quenched between the faces by the learned potential PET-MAD, with every mass set to 25 u, under restraints that keep the channel whole, its back bonds free of anions, the anions apart and the film unpolarised. Then r²SCAN relaxed it for up to about eight steps at one k-point, with the channel's inner planes held, and lined up the two sides by the potentials at their atoms. The insulator's edges are medians over 6 cells of the glass alone, which PET-MAD quenched and r²SCAN relaxed. They are from PBE0 with 1/ε∞ of exact exchange, in one snapshot of PET-MAD's zero-point and 300 K vibrations. The channel's edges are HSE06's at r²SCAN's lattice, with the valence edge raised as spin–orbit coupling raises r²SCAN's. The code is our DFT code, but for the channel's lattice and spin–orbit shift and the glass's ε∞, which are VASP's.", "check_against_measurements": {"summary": "This method failed its check, against internal photoemission from one group on 12 channels and photoemission from seven groups on silicon. Between channels, a change in the insulator's conduction edge over the channel's valence edge was 0.68 eV off (root mean square), where 0.5 was allowed and predicting no change gives 0.70. A change of insulator was 0.69 eV off for electrons, against 0.64, and 0.87 for holes, against 0.92. Without silica, both were about twice as far off as predicting no change. Against internal photoemission, the conduction edges of insulators other than silica lay 0.5 eV too low on silicon, on average, and 0.5 eV too high on germanium. Barriers for holes were 0.7 eV too high on average, and Al₂O₃'s and HfO₂'s on silicon 0.9 to 2.3 eV too high. Nine of the alloy channels weren't compared, SiGe among them. The channel's gap, which the barrier for electrons subtracts, is unchecked, as are the density, the permittivity and the bonds.", "properties": {}}, "caveats": ["The potential feels no long-range field, and it sets where the ions near the interface end up, and so the interface's dipole. Melting eight pairs again in r²SCAN moved their mean barriers by up to 0.7 eV, and the standard errors leave that out.", "A stack has a gap if r²SCAN gives it over 0.3 eV at its one k-point. The others are averaged in, and the mean is unsound if they are the majority.", "By our own rule, a cell is partly crystallised if its cations' strongest Bragg peak is over half a perfect crystal's. Glassy ones have 0.15 to 0.4 of it, and some lie between.", "The hybrid's gaps of these glasses can miss those of real films by about 2 eV either way. Silica's is 9.9 eV against a measured 8.9 (Afanas'ev and Stesmans, 2000)."], "against_photoemission": "This very pair wasn't compared. In the check's Al₂O₃ on InAs, the insulator's conduction edge over the channel's valence edge is 0.26 eV above one group's measured value, and the barrier for holes is 0.80 eV above what follows from that group's gap of the insulator. This design may miss by another amount.", "this_stack": {"electron_barrier_ev": 3.583, "hole_barrier_ev": 2.823, "r2scan_gap_at_one_k_point_ev": 1.231}, "mean_of_all_stacks": {"electron_barrier_ev": 3.629, "hole_barrier_ev": 2.777, "percent_with_a_gap": 100.0}, "partly_crystallised": false, "strongest_bragg_peak_of_the_cations": 0.2, "mean_atom_of_the_channel_faces": {"bonds_to_insulator_anions": 2.375, "bonds_to_insulator_cations": 0.438, "bonds_along_the_face": 0.0, "share_with_under_four_bonds": 0.0}, "largest_force_left_ev_angstrom": 0.098, "quench_ps": 14.1, "structure_from_learned_potential": {"lattice_angstrom": [[12.219, 0.0, 0.0], [0.0, 12.219, 0.0], [0.0, 0.0, 31.798]], "sites_fractional": [["In", 0.0119, 0.9731, 0.4825], ["In", 0.2542, 0.2096, 0.4911], ["In", 0.9869, 0.4965, 0.4758], ["In", 0.2251, 0.7207, 0.4792], ["In", 0.5124, 0.9781, 0.4845], ["In", 0.7963, 0.2708, 0.4801], ["In", 0.5157, 0.5187, 0.4713], ["In", 0.7678, 0.7494, 0.4839], ["As", 0.1315, 0.3615, 0.4394], ["As", 0.39, 0.1184, 0.4377], ["As", 0.1332, 0.8662, 0.4307], ["As", 0.369, 0.6247, 0.4307], ["As", 0.6341, 0.3673, 0.4331], ["As", 0.887, 0.1181, 0.4321], ["As", 0.6333, 0.8658, 0.4328], ["As", 0.8794, 0.6332, 0.4284], ["In", 0.0034, 0.2501, 0.3855], ["In", 0.2565, 0.0044, 0.3853], ["In", 0.0024, 0.7526, 0.3814], ["In", 0.2415, 0.4905, 0.3857], ["In", 0.5037, 0.2512, 0.385], ["In", 0.7513, 0.0046, 0.3855], ["In", 0.5004, 0.7517, 0.3837], ["In", 0.7503, 0.5003, 0.3846], ["As", 0.125, 0.125, 0.3362], ["As", 0.375, 0.375, 0.3362], ["As", 0.125, 0.625, 0.3362], ["As", 0.375, 0.875, 0.3362], ["As", 0.625, 0.125, 0.3362], ["As", 0.875, 0.375, 0.3362], ["As", 0.625, 0.625, 0.3362], ["As", 0.875, 0.875, 0.3362], ["In", 0.0, 0.0, 0.2882], ["In", 0.25, 0.25, 0.2882], ["In", 0.0, 0.5, 0.2882], ["In", 0.25, 0.75, 0.2882], ["In", 0.5, 0.0, 0.2882], ["In", 0.75, 0.25, 0.2882], ["In", 0.5, 0.5, 0.2882], ["In", 0.75, 0.75, 0.2882], ["As", 0.125, 0.375, 0.2402], ["As", 0.375, 0.125, 0.2402], ["As", 0.125, 0.875, 0.2402], ["As", 0.375, 0.625, 0.2402], ["As", 0.625, 0.375, 0.2402], ["As", 0.875, 0.125, 0.2402], ["As", 0.625, 0.875, 0.2402], ["As", 0.875, 0.625, 0.2402], ["In", 0.0, 0.25, 0.1921], ["In", 0.25, 0.0, 0.1921], ["In", 0.0, 0.75, 0.1921], ["In", 0.25, 0.5, 0.1921], ["In", 0.5, 0.25, 0.1921], ["In", 0.75, 0.0, 0.1921], ["In", 0.5, 0.75, 0.1921], ["In", 0.75, 0.5, 0.1921], ["As", 0.125, 0.125, 0.1441], ["As", 0.375, 0.375, 0.1441], ["As", 0.125, 0.625, 0.1441], ["As", 0.375, 0.875, 0.1441], ["As", 0.625, 0.125, 0.1441], ["As", 0.875, 0.375, 0.1441], ["As", 0.625, 0.625, 0.1441], ["As", 0.875, 0.875, 0.1441], ["In", 0.9903, 0.0074, 0.0978], ["In", 0.2426, 0.2632, 0.0964], ["In", 0.9964, 0.502, 0.0953], ["In", 0.2556, 0.7436, 0.0975], ["In", 0.4909, 0.0087, 0.1004], ["In", 0.7486, 0.2586, 0.095], ["In", 0.4942, 0.506, 0.0945], ["In", 0.7504, 0.7511, 0.0959], ["As", 0.1307, 0.3878, 0.0424], ["As", 0.3748, 0.1366, 0.0527], ["As", 0.1149, 0.8684, 0.0569], ["As", 0.378, 0.6351, 0.0444], ["As", 0.6114, 0.3718, 0.0425], ["As", 0.8798, 0.1404, 0.0466], ["As", 0.6164, 0.8895, 0.0556], ["As", 0.8534, 0.6075, 0.048], ["In", 0.0353, 0.2288, 0.9985], ["In", 0.2472, 0.9949, 0.0182], ["In", 0.014, 0.7152, 0.016], ["In", 0.2615, 0.5128, 0.9894], ["In", 0.5136, 0.2164, 0.9971], ["In", 0.7313, 0.0224, 0.0098], ["In", 0.4912, 0.7889, 0.0009], ["In", 0.6489, 0.5095, 0.9819], ["O", 0.6493, 0.5555, 0.5955], ["O", 0.4515, 0.4237, 0.6187], ["O", 0.7976, 0.3233, 0.7892], ["O", 0.1643, 0.0021, 0.742], ["Hf", 0.5914, 0.8338, 0.8828], ["O", 0.9508, 0.2898, 0.6201], ["O", 0.4254, 0.4861, 0.8571], ["Al", 0.6258, 0.876, 0.6503], ["O", 0.7672, 0.0783, 0.6047], ["O", 0.787, 0.0672, 0.8118], ["Al", 0.25, 0.6638, 0.8053], ["Al", 0.4273, 0.5361, 0.6594], ["O", 0.1215, 0.5996, 0.8135], ["O", 0.3709, 0.9935, 0.6767], ["Hf", 0.8654, 0.5848, 0.6868], ["Hf", 0.1476, 0.5922, 0.5642], ["O", 0.05, 0.7157, 0.8792], ["O", 0.532, 0.8314, 0.6905], ["Hf", 0.3858, 0.6138, 0.8959], ["O", 0.3269, 0.7368, 0.8428], ["O", 0.6281, 0.343, 0.6959], ["Al", 0.3591, 0.8878, 0.9312], ["Al", 0.1404, 0.0348, 0.9321], ["O", 0.0489, 0.8509, 0.6434], ["O", 0.4852, 0.7334, 0.5562], ["O", 0.7205, 0.8297, 0.7823], ["Hf", 0.4992, 0.3469, 0.8892], ["Hf", 0.2093, 0.0186, 0.6796], ["O", 0.3654, 0.6458, 0.6958], ["O", 0.7872, 0.5607, 0.9436], ["O", 0.2544, 0.7654, 0.5419], ["Al", 0.9224, 0.7454, 0.8542], ["Al", 0.0819, 0.3832, 0.9182], ["Al", 0.621, 0.4737, 0.7189], ["Hf", 0.5275, 0.5593, 0.8129], ["Al", 0.3492, 0.7024, 0.5798], ["Al", 0.8799, 0.7269, 0.5859], ["O", 0.1046, 0.9327, 0.545], ["O", 0.2197, 0.5953, 0.8932], ["O", 0.6314, 0.1125, 0.9666], ["O", 0.0904, 0.377, 0.7698], ["Hf", 0.7812, 0.9929, 0.5476], ["O", 0.1824, 0.1586, 0.8177], ["O", 0.3896, 0.8423, 0.766], ["O", 0.8563, 0.9056, 0.501], ["Hf", 0.7931, 0.092, 0.6688], ["Hf", 0.5529, 0.839, 0.7575], ["O", 0.3723, 0.9486, 0.8799], ["O", 0.0099, 0.1762, 0.7717], ["O", 0.1491, 0.6544, 0.98], ["Hf", 0.7603, 0.6654, 0.7725], ["Al", 0.0887, 0.715, 0.6386], ["O", 0.2843, 0.1035, 0.5476], ["O", 0.5938, 0.2178, 0.886], ["O", 0.7432, 0.5401, 0.7296], ["O", 0.985, 0.2872, 0.9371], ["O", 0.5312, 0.6734, 0.8668], ["O", 0.8462, 0.7052, 0.6396], ["O", 0.569, 0.4398, 0.7686], ["O", 0.6255, 0.1128, 0.6833], ["O", 0.3296, 0.3213, 0.5447], ["O", 0.6402, 0.9988, 0.8779], ["Al", 0.564, 0.6679, 0.596], ["Hf", 0.8129, 0.2319, 0.5788], ["Al", 0.9191, 0.5966, 0.9246], ["O", 0.8236, 0.3831, 0.8863], ["Al", 0.2513, 0.8875, 0.7573], ["Al", 0.1024, 0.0658, 0.7847], ["O", 0.9998, 0.9899, 0.8105], ["O", 0.9153, 0.7392, 0.7978], ["O", 0.9411, 0.0182, 0.6557], ["O", 0.7915, 0.4633, 0.6522], ["O", 0.6474, 0.6169, 0.4924], ["O", 0.7012, 0.5801, 0.8231], ["O", 0.544, 0.9686, 0.6178], ["Al", 0.3748, 0.8692, 0.8281], ["O", 0.0752, 0.4609, 0.5786], ["O", 0.8797, 0.8749, 0.5852], ["Hf", 0.9066, 0.0358, 0.8644], ["O", 0.1551, 0.5669, 0.7302], ["Al", 0.0447, 0.4711, 0.7346], ["Hf", 0.2641, 0.9431, 0.5631], ["Al", 0.0239, 0.1825, 0.5323], ["O", 0.1794, 0.0106, 0.6169], ["O", 0.6134, 0.4042, 0.8434], ["O", 0.8162, 0.7314, 0.7165], ["O", 0.4272, 0.2808, 0.9473], ["O", 0.9423, 0.0828, 0.5594], ["O", 0.1071, 0.6066, 0.5035], ["O", 0.0172, 0.6806, 0.6861], ["Al", 0.4044, 0.4382, 0.5633], ["O", 0.9375, 0.717, 0.9544], ["O", 0.9557, 0.2099, 0.8527], ["O", 0.2209, 0.1763, 0.6909], ["O", 0.4567, 0.1127, 0.823], ["O", 0.6306, 0.6786, 0.9881], ["O", 0.1232, 0.2309, 0.5665], ["Al", 0.0997, 0.5579, 0.8652], ["O", 0.8075, 0.6631, 0.5449], ["O", 0.5255, 0.8822, 0.8242], ["Hf", 0.0762, 0.2855, 0.8175], ["O", 0.6296, 0.7891, 0.6077], ["O", 0.75, 0.9208, 0.6693], ["Hf", 0.6466, 0.409, 0.6305], ["O", 0.3277, 0.7452, 0.9305], ["Al", 0.5825, 0.2196, 0.7184], ["O", 0.6213, 0.211, 0.7728], ["O", 0.352, 0.5785, 0.7806], ["O", 0.6033, 0.4565, 0.9217], ["O", 0.7422, 0.1483, 0.5277], ["O", 0.6348, 0.928, 0.5365], ["O", 0.0951, 0.1287, 0.4902], ["O", 0.2036, 0.3513, 0.9438], ["O", 0.5098, 0.8454, 0.935], ["O", 0.4389, 0.6545, 0.6251], ["Hf", 0.0161, 0.9702, 0.5988], ["O", 0.3428, 0.4438, 0.6957], ["Hf", 0.8499, 0.1832, 0.7653], ["O", 0.7115, 0.3651, 0.5708], ["O", 0.4218, 0.9368, 0.5375], ["O", 0.8533, 0.2287, 0.7038], ["O", 0.8081, 0.1371, 0.9059], ["O", 0.5827, 0.6733, 0.768], ["O", 0.4475, 0.2116, 0.6992], ["O", 0.021, 0.0267, 0.9049], ["Hf", 0.6033, 0.0575, 0.8132], ["O", 0.8663, 0.8789, 0.8549], ["Hf", 0.3743, 0.795, 0.6692], ["Hf", 0.163, 0.7353, 0.9259], ["Hf", 0.7287, 0.5051, 0.8806], ["Hf", 0.7116, 0.5188, 0.536], ["O", 0.0342, 0.5181, 0.9202], ["Hf", 0.7687, 0.7463, 0.9628], ["O", 0.3774, 0.1896, 0.6204], ["O", 0.3168, 0.5581, 0.5619], ["O", 0.348, 0.8438, 0.6088], ["O", 0.5244, 0.4668, 0.5334], ["Al", 0.658, 0.3423, 0.7956], ["O", 0.2694, 0.9627, 0.8104], ["O", 0.2421, 0.8501, 0.6992], ["O", 0.8315, 0.0304, 0.7341], ["O", 0.0191, 0.6817, 0.59], ["O", 0.2138, 0.3232, 0.6239], ["O", 0.8679, 0.6178, 0.8732], ["O", 0.7508, 0.2638, 0.6382], ["Hf", 0.3178, 0.097, 0.8506], ["O", 0.1298, 0.0905, 0.9835], ["Al", 0.2711, 0.2246, 0.5803], ["O", 0.9208, 0.2799, 0.5305], ["Al", 0.2977, 0.2558, 0.9237], ["Al", 0.5291, 0.874, 0.5698], ["O", 0.7232, 0.769, 0.9057], ["O", 0.1963, 0.901, 0.9347], ["O", 0.9423, 0.5691, 0.7507], ["O", 0.0995, 0.4016, 0.8628], ["O", 0.5868, 0.9962, 0.7578], ["Al", 0.2978, 0.5541, 0.7295], ["O", 0.3532, 0.2647, 0.8722], ["O", 0.2153, 0.6714, 0.6201], ["O", 0.7979, 0.8909, 0.9815], ["Hf", 0.4789, 0.0906, 0.6518], ["Hf", 0.0421, 0.7026, 0.7523], ["Al", 0.664, 0.1143, 0.9113], ["O", 0.2445, 0.1224, 0.9119], ["O", 0.3728, 0.9211, 0.9856], ["Hf", 0.8653, 0.9153, 0.7798], ["Al", 0.8835, 0.2596, 0.8973], ["O", 0.1833, 0.7685, 0.7747], ["O", 0.8266, 0.4486, 0.4989], ["O", 0.3902, 0.5249, 0.9473], ["Hf", 0.3188, 0.2911, 0.6703], ["O", 0.9771, 0.8579, 0.7349], ["Hf", 0.8996, 0.8441, 0.677], ["Al", 0.8733, 0.3379, 0.6648], ["O", 0.5662, 0.5312, 0.6742], ["O", 0.9692, 0.4356, 0.6892], ["Al", 0.0798, 0.3345, 0.6015]]}, "structure_after_r2scan": {"lattice_angstrom": [[12.219, 0.0, 0.0], [0.0, 12.219, 0.0], [0.0, 0.0, 31.798]], "sites_fractional": [["In", 0.0102, 0.9703, 0.4829], ["In", 0.2525, 0.2054, 0.4913], ["In", 0.9845, 0.4918, 0.4755], ["In", 0.2211, 0.7182, 0.4787], ["In", 0.5087, 0.9726, 0.484], ["In", 0.7917, 0.2677, 0.4793], ["In", 0.5116, 0.5177, 0.47], ["In", 0.7645, 0.7452, 0.483], ["As", 0.1309, 0.3595, 0.4396], ["As", 0.3898, 0.1168, 0.4376], ["As", 0.1323, 0.8657, 0.4303], ["As", 0.3657, 0.6241, 0.4298], ["As", 0.6308, 0.3657, 0.4325], ["As", 0.8853, 0.1159, 0.432], ["As", 0.6315, 0.8635, 0.4322], ["As", 0.8788, 0.6301, 0.4282], ["In", 0.0023, 0.2488, 0.3862], ["In", 0.2561, 0.0041, 0.3857], ["In", 0.0014, 0.7512, 0.3819], ["In", 0.239, 0.4886, 0.3858], ["In", 0.5016, 0.2492, 0.3849], ["In", 0.7496, 0.0029, 0.3857], ["In", 0.499, 0.7503, 0.3838], ["In", 0.7488, 0.4988, 0.3849], ["As", 0.125, 0.125, 0.3362], ["As", 0.375, 0.375, 0.3362], ["As", 0.125, 0.625, 0.3362], ["As", 0.375, 0.875, 0.3362], ["As", 0.625, 0.125, 0.3362], ["As", 0.875, 0.375, 0.3362], ["As", 0.625, 0.625, 0.3362], ["As", 0.875, 0.875, 0.3362], ["In", 0.0, 0.0, 0.2882], ["In", 0.25, 0.25, 0.2882], ["In", 0.0, 0.5, 0.2882], ["In", 0.25, 0.75, 0.2882], ["In", 0.5, 0.0, 0.2882], ["In", 0.75, 0.25, 0.2882], ["In", 0.5, 0.5, 0.2882], ["In", 0.75, 0.75, 0.2882], ["As", 0.125, 0.375, 0.2402], ["As", 0.375, 0.125, 0.2402], ["As", 0.125, 0.875, 0.2402], ["As", 0.375, 0.625, 0.2402], ["As", 0.625, 0.375, 0.2402], ["As", 0.875, 0.125, 0.2402], ["As", 0.625, 0.875, 0.2402], ["As", 0.875, 0.625, 0.2402], ["In", 0.0, 0.25, 0.1921], ["In", 0.25, 0.0, 0.1921], ["In", 0.0, 0.75, 0.1921], ["In", 0.25, 0.5, 0.1921], ["In", 0.5, 0.25, 0.1921], ["In", 0.75, 0.0, 0.1921], ["In", 0.5, 0.75, 0.1921], ["In", 0.75, 0.5, 0.1921], ["As", 0.125, 0.125, 0.1441], ["As", 0.375, 0.375, 0.1441], ["As", 0.125, 0.625, 0.1441], ["As", 0.375, 0.875, 0.1441], ["As", 0.625, 0.125, 0.1441], ["As", 0.875, 0.375, 0.1441], ["As", 0.625, 0.625, 0.1441], ["As", 0.875, 0.875, 0.1441], ["In", 0.9907, 0.0064, 0.0965], ["In", 0.2439, 0.2615, 0.0954], ["In", 0.9975, 0.5003, 0.0946], ["In", 0.2521, 0.7467, 0.0974], ["In", 0.4951, 0.0049, 0.099], ["In", 0.7515, 0.2547, 0.0935], ["In", 0.4954, 0.5039, 0.0942], ["In", 0.7531, 0.7478, 0.0954], ["As", 0.1315, 0.385, 0.0406], ["As", 0.3746, 0.132, 0.0512], ["As", 0.1111, 0.8653, 0.0541], ["As", 0.3809, 0.6395, 0.0458], ["As", 0.6097, 0.3674, 0.0414], ["As", 0.8797, 0.1355, 0.0429], ["As", 0.6215, 0.8866, 0.0529], ["As", 0.8502, 0.6004, 0.0469], ["In", 0.0398, 0.2232, 0.9954], ["In", 0.2492, 0.9887, 0.0164], ["In", 0.0096, 0.7092, 0.0137], ["In", 0.2637, 0.5185, 0.9929], ["In", 0.5112, 0.2123, 0.9949], ["In", 0.7302, 0.0192, 0.0036], ["In", 0.4929, 0.7865, 0.9986], ["In", 0.6397, 0.501, 0.9788], ["O", 0.6456, 0.5501, 0.5936], ["O", 0.4503, 0.4187, 0.6163], ["O", 0.7968, 0.3131, 0.786], ["O", 0.159, 0.9916, 0.7409], ["Hf", 0.5874, 0.8211, 0.8792], ["O", 0.946, 0.2833, 0.618], ["O", 0.4221, 0.4699, 0.8556], ["Al", 0.621, 0.8699, 0.6493], ["O", 0.7667, 0.072, 0.6025], ["O", 0.7874, 0.0565, 0.8097], ["Al", 0.2428, 0.6503, 0.8042], ["Al", 0.4233, 0.528, 0.658], ["O", 0.1129, 0.5901, 0.8124], ["O", 0.3636, 0.9844, 0.6755], ["Hf", 0.8611, 0.576, 0.6852], ["Hf", 0.1442, 0.5858, 0.5631], ["O", 0.0473, 0.7077, 0.8782], ["O", 0.5283, 0.8253, 0.6893], ["Hf", 0.3806, 0.5971, 0.8948], ["O", 0.3193, 0.7244, 0.841], ["O", 0.6224, 0.3352, 0.6937], ["Al", 0.3583, 0.8769, 0.9287], ["Al", 0.1396, 0.0243, 0.9307], ["O", 0.0414, 0.8421, 0.6411], ["O", 0.4811, 0.7264, 0.555], ["O", 0.7163, 0.8199, 0.781], ["Hf", 0.4985, 0.3308, 0.8843], ["Hf", 0.2014, 0.008, 0.6788], ["O", 0.3603, 0.6364, 0.6945], ["O", 0.7809, 0.5487, 0.9414], ["O", 0.2507, 0.7606, 0.5411], ["Al", 0.9182, 0.7331, 0.8535], ["Al", 0.0798, 0.3728, 0.9169], ["Al", 0.6166, 0.466, 0.7169], ["Hf", 0.5232, 0.5504, 0.8113], ["Al", 0.3452, 0.6965, 0.5791], ["Al", 0.8765, 0.7205, 0.5848], ["O", 0.1019, 0.9277, 0.5429], ["O", 0.2154, 0.5831, 0.891], ["O", 0.6263, 0.1114, 0.9618], ["O", 0.0814, 0.3645, 0.7681], ["Hf", 0.7768, 0.9871, 0.5456], ["O", 0.1778, 0.1479, 0.8168], ["O", 0.3841, 0.8364, 0.7623], ["O", 0.8515, 0.9027, 0.4978], ["Hf", 0.7894, 0.084, 0.667], ["Hf", 0.549, 0.8328, 0.7571], ["O", 0.3698, 0.9352, 0.8772], ["O", 0.0073, 0.1628, 0.7703], ["O", 0.1465, 0.6525, 0.9786], ["Hf", 0.7548, 0.6563, 0.7711], ["Al", 0.0846, 0.7071, 0.6377], ["O", 0.2811, 0.0976, 0.5469], ["O", 0.5925, 0.197, 0.8736], ["O", 0.7385, 0.5321, 0.7275], ["O", 0.9803, 0.2778, 0.9351], ["O", 0.5227, 0.659, 0.8647], ["O", 0.8428, 0.6985, 0.6382], ["O", 0.5669, 0.4316, 0.7666], ["O", 0.6212, 0.105, 0.682], ["O", 0.3267, 0.315, 0.5439], ["O", 0.6375, 0.9854, 0.8745], ["Al", 0.5592, 0.6615, 0.5952], ["Hf", 0.8089, 0.227, 0.577], ["Al", 0.9151, 0.5831, 0.9249], ["O", 0.8189, 0.3706, 0.8836], ["Al", 0.2444, 0.8761, 0.7556], ["Al", 0.0992, 0.0531, 0.7846], ["O", 0.9969, 0.9767, 0.81], ["O", 0.9094, 0.7286, 0.7971], ["O", 0.939, 0.0132, 0.6535], ["O", 0.7872, 0.4561, 0.6501], ["O", 0.6447, 0.6126, 0.4904], ["O", 0.6989, 0.5717, 0.8217], ["O", 0.5401, 0.9637, 0.6166], ["Al", 0.3676, 0.856, 0.8262], ["O", 0.0731, 0.452, 0.5753], ["O", 0.8763, 0.868, 0.5819], ["Hf", 0.9037, 0.0236, 0.8637], ["O", 0.1501, 0.5538, 0.7285], ["Al", 0.0388, 0.46, 0.733], ["Hf", 0.2604, 0.9368, 0.5626], ["Al", 0.021, 0.1786, 0.5306], ["O", 0.1742, 0.0015, 0.6157], ["O", 0.6129, 0.3956, 0.8408], ["O", 0.8127, 0.7224, 0.7152], ["O", 0.4304, 0.2665, 0.9421], ["O", 0.9402, 0.0759, 0.556], ["O", 0.1048, 0.6031, 0.5021], ["O", 0.0136, 0.6722, 0.6849], ["Al", 0.4015, 0.4328, 0.5617], ["O", 0.9271, 0.7078, 0.953], ["O", 0.9519, 0.1985, 0.8508], ["O", 0.2139, 0.1661, 0.69], ["O", 0.4449, 0.094, 0.8168], ["O", 0.6248, 0.6711, 0.9835], ["O", 0.1202, 0.2252, 0.565], ["Al", 0.0902, 0.5497, 0.8645], ["O", 0.8044, 0.6572, 0.5434], ["O", 0.5171, 0.8626, 0.8222], ["Hf", 0.0717, 0.275, 0.8165], ["O", 0.6242, 0.7832, 0.6065], ["O", 0.7471, 0.9133, 0.6667], ["Hf", 0.6416, 0.4029, 0.6284], ["O", 0.3283, 0.7338, 0.9278], ["Al", 0.5781, 0.2122, 0.7169], ["O", 0.6162, 0.2052, 0.7714], ["O", 0.3463, 0.5671, 0.7793], ["O", 0.5995, 0.4393, 0.9191], ["O", 0.7386, 0.1428, 0.5255], ["O", 0.6307, 0.9208, 0.5351], ["O", 0.0933, 0.1278, 0.488], ["O", 0.1987, 0.3285, 0.9408], ["O", 0.51, 0.8356, 0.932], ["O", 0.4342, 0.6472, 0.624], ["Hf", 0.0109, 0.9642, 0.5974], ["O", 0.3393, 0.4347, 0.6938], ["Hf", 0.8489, 0.1716, 0.7633], ["O", 0.7066, 0.3594, 0.5683], ["O", 0.4178, 0.9299, 0.5364], ["O", 0.8502, 0.2196, 0.7015], ["O", 0.8034, 0.1269, 0.9035], ["O", 0.5775, 0.6646, 0.7665], ["O", 0.4422, 0.2025, 0.6987], ["O", 0.0199, 0.0192, 0.9037], ["Hf", 0.5988, 0.0586, 0.8129], ["O", 0.8625, 0.8671, 0.8547], ["Hf", 0.3698, 0.7874, 0.6689], ["Hf", 0.1636, 0.7265, 0.9233], ["Hf", 0.727, 0.4947, 0.8788], ["Hf", 0.7076, 0.5138, 0.5344], ["O", 0.0328, 0.5079, 0.9215], ["Hf", 0.7598, 0.7397, 0.957], ["O", 0.374, 0.1832, 0.6199], ["O", 0.3132, 0.5522, 0.56], ["O", 0.3456, 0.8366, 0.608], ["O", 0.5203, 0.462, 0.5312], ["Al", 0.6584, 0.3357, 0.7931], ["O", 0.2587, 0.9477, 0.8092], ["O", 0.2336, 0.8398, 0.6969], ["O", 0.8295, 0.0194, 0.7317], ["O", 0.0151, 0.6733, 0.5888], ["O", 0.2094, 0.3152, 0.6233], ["O", 0.8744, 0.5994, 0.8715], ["O", 0.7456, 0.2571, 0.636], ["Hf", 0.3117, 0.0824, 0.8482], ["O", 0.1301, 0.0816, 0.9816], ["Al", 0.268, 0.2185, 0.58], ["O", 0.9173, 0.2753, 0.5289], ["Al", 0.2975, 0.2416, 0.9205], ["Al", 0.5251, 0.8669, 0.5691], ["O", 0.7173, 0.7422, 0.8985], ["O", 0.1956, 0.8904, 0.9324], ["O", 0.9375, 0.5582, 0.7487], ["O", 0.0921, 0.3937, 0.8614], ["O", 0.5883, 0.9887, 0.7584], ["Al", 0.2929, 0.544, 0.728], ["O", 0.3521, 0.2498, 0.8686], ["O", 0.2115, 0.6647, 0.6185], ["O", 0.7746, 0.8926, 0.9665], ["Hf", 0.4726, 0.0821, 0.6517], ["Hf", 0.0364, 0.6918, 0.7518], ["Al", 0.6598, 0.1035, 0.9068], ["O", 0.2466, 0.1072, 0.91], ["O", 0.3727, 0.9151, 0.9824], ["Hf", 0.8605, 0.9061, 0.7791], ["Al", 0.8806, 0.2485, 0.8954], ["O", 0.1802, 0.7542, 0.7719], ["O", 0.8234, 0.4448, 0.4966], ["O", 0.3862, 0.516, 0.948], ["Hf", 0.3123, 0.2803, 0.6705], ["O", 0.9731, 0.8476, 0.7341], ["Hf", 0.8956, 0.8357, 0.6766], ["Al", 0.8681, 0.3303, 0.6631], ["O", 0.5626, 0.5245, 0.6723], ["O", 0.9651, 0.4267, 0.6868], ["Al", 0.076, 0.3279, 0.6004]]}, "definitions": "The barrier for holes is the channel's valence edge less the insulator's, and that for electrons is the insulator's conduction edge less the channel's. By our own rule, the glass's valence edge passes over one filled level for every 20 anions, which in oxides usually puts it 0.2 to 0.7 eV under the highest, and with nitrogen can put it further. Its conduction edge passes over up to as many empty levels that are spread over fewer than ten atoms.", "run_times": ["r²SCAN and HSE06 on the channel's crystal in our DFT code (8 atoms): 52 s on 16 vCPUs (AMD EPYC).", "melt, quench and vibrations of the glass with PET-MAD, 6 runs (110 atoms): 1,183 to 3,055 s each on 4 vCPUs (AMD EPYC, Intel Xeon).", "r²SCAN relaxation of the glass in our DFT code, 6 runs (110 atoms): 103 to 421 s each on 16 vCPUs (AMD EPYC, Intel Xeon).", "levels of the glass in our DFT code, once with HSE06 and twice with dielectric-dependent PBE0, 6 runs (110 atoms): 289 to 497 s each on 16 vCPUs (AMD EPYC).", "melt and quench of the insulator on the channel with PET-MAD, 10 runs (265 atoms): 637 to 1,677 s each on 16 vCPUs (AMD EPYC, Intel Xeon).", "r²SCAN relaxation of the stack in our DFT code, 10 runs (265 atoms): 443 to 1,024 s each on 16 vCPUs (AMD EPYC, Intel Xeon)."]}